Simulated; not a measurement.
{"formula": "TiRhGe", "space_group": "Pnma", "property": "electric field gradients and quadrupole couplings", "method": {"name": "r²SCAN", "program": "dft", "known_error": "In our tests on 74 crystals, 83 quadrupole couplings of various elements lay typically 10% from the measured ones, and within 25% four times in five, though small ones can be far off."}, "notes": ["The gradients are for atoms at rest. Vzz is the tensor's principal value of largest size. A coupling is the size of eQVzz/h, for the isotope's tabulated quadrupole moment Q (Stone, IAEA, INDC(NDS)-0833, 2021)."], "caution": "Some of these results are doubtful; see the notes after them.", "structure": {"cell": {"a": 6.308, "b": 3.88, "c": 7.395}, "sites": [["Ti", "4c", 0.0292, 0.25, 0.1945], ["Rh", "4c", 0.1465, 0.25, 0.5665], ["Ge", "4c", 0.2544, 0.25, 0.8841]], "relaxed_in": "r²SCAN", "starting_structure": "a calculated one from the Alexandria database"}, "values": {"sites": {"Ti": {"Vzz_1e21_V_per_m2": -1.73, "asymmetry": 0.37, "Vzz_axis": "at 25° to its shortest bond (to Ge)", "isotope": "49Ti", "quadrupole_coupling_size_MHz": 10.3, "highest_NQR_line_MHz": 2.18}, "Rh": {"Vzz_1e21_V_per_m2": -2.47, "asymmetry": 0.82}, "Ge": {"Vzz_1e21_V_per_m2": 2.52, "asymmetry": 0.12, "isotope": "73Ge", "quadrupole_coupling_size_MHz": 11.9, "highest_NQR_line_MHz": 1.98}}}, "ground_state": {"method": "r²SCAN", "program": "dft", "energy_above_hull_meV_per_atom": 13, "magnetic_order": "none"}, "notes_on_the_results": {"notes": ["At Rh and Ge, a coarser mesh of k-points may change the gradient by up to a quarter, or by 0.04 × 10²¹ V/m² where it is small.", "Where the asymmetry is near 1, Vzz's sign and axis say little.", "The remaining notes are on the crystal's structure and ground state.", "The crystal lies 13 meV per atom above another structure of this formula, one from the Materials Project in space group Ima2."]}, "run_times": {"this_property": ["r²SCAN single point with electric field gradients (12 atoms, 1,008 k-points): 30 s on 16 vCPUs (Intel Xeon).", "r²SCAN single point with electric field gradients (12 atoms, 480 k-points): 58 s on 4 vCPUs (Intel Xeon).", "Together these used 12 vCPU-minutes."]}}